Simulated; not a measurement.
{"formula": "CuMg9O10", "space_group": "C2/m", "property": "band gap", "method": {"name": "HSE06, without phonons or spin–orbit coupling", "program": "dft", "known_error": "In our tests on nine magnetic oxides of copper, HSE06's gap was always wider than the measured one, by 1.4 eV on average."}, "notes": ["Whether the gap is direct is left open, since the calculated cell is nearly 20 copies of a smaller one, whose bands it folds together.", "Excitations within a partly filled d shell can absorb light far below this gap.", "The remaining notes are on the crystal's structure and ground state.", "r²SCAN can choose the wrong magnetic order, or give one to a crystal that really has none."], "values": {"band_gap_eV": 3.16, "gap_type": null, "least_direct_gap_eV": null, "sizes_of_the_largest_moments_within_atomic_spheres_μB": {"Cu": 0.77}}, "structure": {"cell": {"a": 12.826, "b": 2.993, "c": 9.899, "beta": 101.32}, "sites": [["Cu", "2a", 0, 0, 0], ["Mg", "2d", 0, 0.5, 0.5], ["Mg", "4i", 0.1009, 0, 0.3022], ["Mg", "4i", 0.1995, 0, 0.6004], ["Mg", "4i", 0.3023, 0, 0.898], ["Mg", "4i", 0.403, 0, 0.2004], ["O", "4i", 0.0498, 0, 0.6493], ["O", "4i", 0.1468, 0, 0.9523], ["O", "4i", 0.2517, 0, 0.2484], ["O", "4i", 0.3491, 0, 0.5487], ["O", "4i", 0.4468, 0, 0.8408]], "relaxed_in": "r²SCAN", "starting_structure": "a calculated one from the Materials Project"}, "ground_state": {"method": "r²SCAN", "program": "dft", "energy_above_hull_meV_per_atom": 29, "band_gap_eV": 0.64, "magnetic_order": "antiferromagnetic"}, "run_times": {"this_property": ["HSE06 single point with band energies (40 atoms, 40 k-points, bands at 3 k-points, spin-polarised): 5.8 min on 32 vCPUs (AMD EPYC)."]}}